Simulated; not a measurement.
{"formula": "NaSr2IrO6", "space_group": "P2_1/c", "property": "Bader charges", "method": {"name": "r²SCAN, with Bader's analysis of the density", "program": "our DFT code", "known_error": "In our tests on over 100 crystals, our DFT code's and VASP's mean charges of an element differed by 0.01 e in the median, and by about 0.3 e at most, in perchlorates, where our DFT code's match a calculation with all the electrons."}, "notes": ["A Bader charge is not an oxidation state: in a salt it's usually smaller, and in an alloy it also counts how the atoms share the space.", "Our own script averages the atoms' charges, and gives any maximum of the density on a bond between two like atoms of a non-metal or metalloid to those atoms.", "The values leave out spin–orbit coupling.", "The remaining notes are on the crystal's structure and ground state.", "The magnetic orders were compared without spin–orbit coupling, which is strong on Ir, and can change which is lowest.", "r²SCAN can choose the wrong magnetic order, or give one to a crystal that really has none."], "caution": "The crystal's structure or ground state is in some doubt; see the notes after the results.", "values": {"mean_charges_e": {"Na": 0.87, "Sr": 1.64, "Ir": 2.42, "O": -1.1}, "mean_basin_volumes_Å3": {"Na": 7.2, "Sr": 16.5, "Ir": 9.9, "O": 14.0}}, "structure": {"cell": {"a": 5.693, "b": 5.858, "c": 9.844, "beta": 125.16}, "sites": [["Na", "2a", 0, 0, 0], ["Sr", "4e", 0.2361, 0.0534, 0.7479], ["Ir", "2d", 0.5, 0, 0.5], ["O", "4e", 0.1883, 0.184, 0.4596], ["O", "4e", 0.2792, 0.7331, 0.4564], ["O", "4e", 0.3508, 0.0223, 0.2725]], "relaxed_in": "r²SCAN", "starting_structure": "a calculated one from the Alexandria database"}, "ground_state": {"method": "r²SCAN", "program": "our DFT code", "energy_above_hull_meV_per_atom": 0, "magnetic_order": "antiferromagnetic"}, "notes_on_the_results": {"notes": ["The remaining notes are on the crystal's structure and ground state.", "The ground state's band edges weren't searched for again with spin–orbit coupling, so its gap with that may be too wide.", "Without a U, the gap in r²SCAN of a compound with moments on an open d shell can be several times too narrow."]}, "run_times": {"this_property": ["Our DFT code, r²SCAN single point with Bader charges (40 atoms, 192 k-points, spin-polarised): 2.1 min on 16 vCPUs (Intel Xeon)."]}}